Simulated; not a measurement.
{"fragment": "CH3CHCH2", "formula": "C3H6", "face": "CsCl-type RuSi(110)", "about": "Part of a network of reactions for the thermal atomic layer deposition of RuSi on itself. The slab was cut from the crystal at rev-vdW-DF2's lattice (a = 2.931 Å), and is 6.3 Å thick, with its lowest 50% of atoms held and Ru and Si outermost. In rev-vdW-DF2 it had the lowest surface energy of 8 endings of 5 low-index faces that aren't polar, each in its smallest cell, at chemical potentials midway between those of the film's equilibria with its two neighbouring solids. In rev-vdW-DF2's tests of this slab with Cl, CO and an adatom, a finer k-mesh than the energies' moved an energy of adsorption by up to 0.03 eV (1.5%), a wider cell (where the site was the same) by 0.02 eV (1.1%), and more held layers by 0.04 eV (2.2%), where the percentages are of those energies' mean size. The film is taken to be this form of the crystal, though it may grow in another, or be amorphous.", "method": "Plane-wave PAW DFT. rev-vdW-DF2 made the structures and vibrations, from starts that learned potentials proposed, and r²SCAN+rVV10, optB88-vdW and RPBE are single points on those structures. optB88-vdW is close kin to rev-vdW-DF2, so their agreement shows little, and RPBE has no dispersion, so it binds large fragments too weakly. A star marks what is adsorbed. Each fragment is alone in its cell on a clean face, where a film that grows is crowded and rough. Energies are electronic, with no zero-point energy unless they say so. The slab is Ru32Si32, with its lowest 32 atoms held, in a cell of 0.97 nm² by 22.5 Å, with a dipole correction. Its k-mesh is 2×2 shifted for structures and 3×3 for energies, which are extrapolated from a Gaussian smearing of 0.2 eV. Each energy had a search for lower electronic states. rev-vdW-DF2's also tested for a magnet, and the other methods have spin only where it found one. Free molecules and solids were relaxed in rev-vdW-DF2 too, in cells and meshes of their own, and each method has one cutoff for them and the slab. Atoms count as bonded within 1.22 times the sum of their covalent radii plus 0.1 Å, and hollows of different stacking aren't told apart. Wavenumbers are with the slab held still, so by the reduced mass the stretch of a bond to one of its atoms is too low, by up to about half where that atom is much the lighter.", "search": "The learned potential PET-MAD relaxed 112 starts, which were made by docking it at random sites. It then tried 64 changes to the lowest. Another learned potential relaxed 144 more starts. DFT relaxed 5 of the proposed structures.", "known_errors": ["Against 9 binding energies of H, O and small molecules on Ru, Rh and Ir, derived from measurements, the mean absolute error was 0.33 eV (29% of the mean size) in rev-vdW-DF2, 0.49 (43%) in r²SCAN+rVV10, 0.33 (29%) in optB88-vdW and 0.29 (25%) in RPBE. In rev-vdW-DF2, all of them were too strong. RPBE's error is mostly that of NH₃ and two alkanes, which it binds too weakly or not at all. In rev-vdW-DF2, 7 differences between them of over 0.2 eV (0.61 on average) were 25% off, and 100% had the right sign. So rev-vdW-DF2 missed our pass mark (0.2 eV and 25%, with differences under 50% off and 85% right in sign). Trends between faces are barely tested. No measured case had a halogen, a precursor or a large ligand, or was on Mo or a compound.", "A random 75 early fragments were searched again, about three times as hard and from another seed. In rev-vdW-DF2 that found a state over 0.1 eV lower (3% of a mean formation energy) in 6 of them, by at most 0.8 eV. The larger ones among them had had about 50 to 65 starts on PET-MAD, where later ones have 112."], "adsorption_energy_eV": {"reaction": "CH3CHCH2(g) → CH3CHCH2*", "rev-vdW-DF2": -0.93, "r²SCAN+rVV10": -1.03, "optB88-vdW": -0.89, "RPBE": -0.05, "range": "0.98 eV, 135% of their mean size (0.14 eV without RPBE)", "signs": "agree"}, "formation_energy_eV": {"reaction": "3 CH4(g) → CH3CHCH2* + 3 H2(g)", "rev-vdW-DF2": 1.9, "r²SCAN+rVV10": 2.14, "optB88-vdW": 1.91, "RPBE": 2.99, "range": "1.09 eV, 49% of their mean size (0.24 eV without RPBE)", "signs": "agree"}, "desorption": {"about": "Whole, by detailed balance with an ideal gas, assuming that every collision sticks with no barrier, on 15 sites a nm². It may react sooner. The adsorbate's atoms vibrate harmonically on a rigid slab, with imaginary modes and those under 50 cm⁻¹ raised to that, which understates the entropy of what is loosely bound.", "°C": [200, 300, 400], "rev-vdW-DF2_zero_point_change_on_adsorbing_eV": 0.05, "free_energy_of_adsorption_at_10_Pa_eV": {"rev-vdW-DF2": [0.38, 0.65, 0.9], "r²SCAN+rVV10": [0.28, 0.54, 0.8], "optB88-vdW": [0.42, 0.68, 0.94]}, "log10_rate_constant_per_s": {"rev-vdW-DF2": [8.2, 9.7, 10.8], "r²SCAN+rVV10": [7.1, 8.8, 10.0], "optB88-vdW": [8.5, 10.0, 11.0], "range": [1.4, 1.2, 1.0]}, "unbound_at_this_structure_or_too_weakly_bound_for_a_rate_in": ["RPBE"]}, "in_rev-vdW-DF2": {"bonded": "C to 1 Ru (×2)", "bonds_to_the_slab_Å": {"C1–Ru(s)": [2.28], "C4–Ru(s)": [2.34]}, "own_bonds_Å": {"C1–H2": 1.09, "C1–H3": 1.09, "C1–C4": 1.4, "C4–H5": 1.1, "C4–C6": 1.5, "C6–H7": 1.1, "C6–H8": 1.1, "C6–H9": 1.1}, "bader_charge_e": -0.08, "bader_charges_e": {"C1": -0.14, "H2": 0.04, "H3": 0.03, "C4": -0.09, "H5": 0.03, "C6": 0.03, "H7": 0.01, "H8": 0.0, "H9": 0.01}, "work_function_eV": {"clean": 5.14, "with_it": 4.52}, "d_band_centre_of_the_bonded_atoms_when_clean_eV": -1.33, "largest_move_of_a_slab_atom_Å": 0.23, "wavenumbers_cm-1": "58 94 108 198 245 288 394 426 755 876 893 941 956 1013 1150 1223 1353 1368 1416 1429 1480 2915 2969 2990 3005 3008 3093", "structure_Å": "C1 0.00 0.00 2.23; H2 -1.06 0.21 2.37; H3 0.67 0.82 2.51; C4 0.48 -1.31 2.33; H5 -0.27 -2.11 2.42; C6 1.81 -1.62 2.97; H7 1.65 -1.75 4.06; H8 2.53 -0.80 2.83; H9 2.27 -2.55 2.60; Ru(s) 0.34 -0.68 0.08"}, "run_times": ["a search for a fragment's poses with the learned potential PET-MAD (73 atoms): 244 s on 16 vCPUs (AMD EPYC).", "relaxations with a learned potential, and not DFT (73 atoms): 9 s on one shared H100.", "rev-vdW-DF2 relaxation of a slab, 6 runs (64 to 73 atoms): 22 to 358 s each on 16 vCPUs (AMD EPYC, Intel Xeon).", "rev-vdW-DF2 single point on a slab, with a search for lower electronic states, 3 runs (64 to 73 atoms): 13 to 141 s each on 16 vCPUs (AMD EPYC).", "r²SCAN+rVV10 single point on a slab, with a search for lower electronic states, 2 runs (64 to 73 atoms): 57 to 75 s each on 16 vCPUs (AMD EPYC).", "optB88-vdW single point on a slab, with a search for lower electronic states, 2 runs (64 to 73 atoms): 25 to 44 s each on 16 vCPUs (AMD EPYC, Intel Xeon).", "RPBE single point on a slab, with a search for lower electronic states, 2 runs (64 to 73 atoms): 15 to 26 s each on 16 vCPUs (AMD EPYC).", "rev-vdW-DF2 force constants of an adsorbate by finite differences in the DFT code, 2 runs (73 atoms): 241 to 406 s each on 16 vCPUs (AMD EPYC)."]}